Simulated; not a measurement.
{"formula": "CrMoSe4", "space_group": "P-6m2", "property": "band gap", "method": {"name": "HSE06, without phonons or spin–orbit coupling", "program": "dft", "known_error": "In our tests HSE06 left no gap in two magnets that are measured to have one of about 1 eV or more."}, "notes": ["The calculation keeps the crystal's symmetry, so it could miss a gap that needs orbitals or charges to order, or atoms to pair.", "The remaining notes are on the crystal's structure and ground state.", "r²SCAN+rVV10 can give a metal moments that are too large, or that the real one lacks, and can choose the wrong order."], "caution": "The crystal's structure or ground state is in some doubt; see the notes after the results.", "structure": {"cell": {"a": 3.304, "c": 12.97}, "sites": [["Cr", "1a", 0, 0, 0], ["Mo", "1d", "1/3", "2/3", 0.5], ["Se", "2g", 0, 0, 0.3722], ["Se", "2h", "1/3", "2/3", 0.1209]], "relaxed_in": "r²SCAN+rVV10", "starting_structure": "a calculated one from the Open Quantum Materials Database"}, "values": {"band_gap_eV": 0.0}, "ground_state": {"method": "r²SCAN+rVV10", "program": "dft", "energy_above_hull_meV_per_atom": 75, "band_gap_eV": 0.0, "magnetic_order": "antiferromagnetic", "kind_of_order_is_decided_in_this_method": false}, "notes_on_the_results": {"notes": ["The valence and conduction bands overlap, by at least 0.14 eV.", "The remaining notes are on the crystal's structure and ground state.", "The magnetic order is undecided, since the states that were compared may fill their orbitals differently.", "In its magnetic order, a distortion strains the crystal by up to 0.3% and shifts atoms by up to 0.01 Å, which is averaged out in the structure that is given.", "The ground state's bands, in r²SCAN+rVV10, touch or overlap only slightly, and that functional can close a real gap."]}, "run_times": {"this_property": ["HSE06 single point with band energies, 2 runs (24 atoms, 32 k-points, bands at 4 k-points, spin-polarised): 2.4 to 2.6 min each on 32 vCPUs (AMD EPYC).", "PBEsol+U single point, 4 runs (24 atoms, 8 k-points, spin-polarised): 15 to 34 s each on 4 vCPUs (AMD EPYC), summing to 1.7 min.", "PBEsol+U search for the lowest filling of the orbitals (24 atoms, 8 k-points, spin-polarised, light settings): 8.8 min on 16 vCPUs (AMD EPYC).", "Together these used 5.1 vCPU-hours."]}}